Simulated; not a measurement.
{"material": "ErAu₂ on 6H-SiC(0001)", "family": "contacts to silicon carbide", "design": {"semiconductor": "6H-SiC", "face": "(0001)", "contact": "ErAu2"}, "name": "ErAu₂ on 6H-SiC(0001)", "semiconductor": "6H-SiC", "semiconductor_face": "(0001)", "contact": "ErAu2", "contact_structure": "relaxed from COD 1510393", "contact_space_group": "I4/mmm", "spin": "none, so any magnetic order is left out", "terminating_element": null, "segregated_element": null, "method": "Periodic cells of alternating semiconductor and contact, each with two interfaces and its own orientation of the contact, which takes the strain. The learned potential PET-MAD chose each cell's endings and arrangement. Our DFT code then relaxed all but the semiconductor's middle in r²SCAN (PAW, 480 eV). A barrier joins r²SCAN's Fermi level to the bulk's HSE06 band edges through the electrostatic potential in that middle, with spin–orbit coupling in the valence edge. It is the named face's, and the interface energy is the mean of that face's and the opposite one's. The interface energy is against the bulk semiconductor and the strained contact, whose strain energy is the learned potential's, at the chemical potentials given, which are in the middle of any range that is left free, and against the pure element for any added atoms. That with no reservoir has each cell at the potentials that favour it least, of those that the two crystals allow. A relaxation has settled once its forces are under 0.12 eV/Å and the next step promises under 0.03 eV, or once they are under 0.35 eV/Å and two steps have gained under 0.03 eV.", "check_against_measurements": {"summary": "This method failed its comparison with measurements on such contacts. Against 8 published barriers of cleanly laid or reacted contacts on bare 6H-SiC, it was 0.39 eV off (root mean square), and 0.18 eV too high on average. Seven more, on oxygen-covered 3C-SiC, were 0.71 eV too low. Over all 15, the difference between two contacts was 0.51 eV off, which is worse than the 0.41 eV of predicting none, and had the right sign in only 12 of 23 pairs that differ by 0.2 eV or more. Most compounds, and interface energies, are unchecked. The calculated gaps are 0.11 to 0.14 eV under the measured ones in Hara's thesis (Kyoto University). So these values are this method's, and aren't known to be a real contact's.", "properties": {}}, "known_limit": "Where our DFT code holds a lanthanide's 4f shell in the core, it uses pslibrary's PAW files with an added f projector. That projector was set by agreement with VASP, so a repeat in VASP isn't wholly independent.", "notes": ["on this polar face the barrier is rough, as the potential's slope in the semiconductor's middle is followed in a straight line to the face", "the 4f electrons of Er are held in the core, as for a trivalent atom", "every interface is clean and at 0 K; the search lets the outer 3 to 4 Å of each crystal mix, which for a reactive metal can take up most or all of the contact, as that may be only 11 Å thick", "the search is short and can miss the lowest arrangement, and the barriers have no image lowering or band bending", "the k-mesh is shifted to leave out the zone's centre, so states at a band's very edge aren't sampled; a negative barrier means that the Fermi level lies in the band, and its size is rough", "VASP supplied the band edges' small steps from the k-mesh to the true extrema, and the spin–orbit shift", "the learned potential was given Y in place of Er", "the search could add or remove outer atoms, so the element that meets the contact needn't be the one that usually ends this face"], "electron_barrier_eV": 1.12, "hole_barrier_eV": 1.79, "hse06_band_gap_eV": 2.91, "interface_energy_J_per_m2": 1.88, "interface_energy_with_no_reservoir_J_per_m2": 2.27, "values_are": "means over the cells", "cells_without_a_result": 0, "barrier_standard_error_eV": 0.23, "barrier_standard_error_is": "from these cells' scatter", "chemical_potentials_against_the_elements_eV": {"Si": -0.36, "C": -0.36, "Er": -1.45, "Au": -0.73}, "cells": [{"contact_face": "(001)", "contact_strains_percent": [2.3, -1.6], "area_angstrom2": 41.0, "formula": "C45Au21Er12Si45", "electron_barrier_eV": 1.35, "hole_barrier_eV": 1.56, "interface_energy_J_per_m2": 1.62, "rough_electron_barrier_at_the_opposite_face_eV": 1.81, "k_mesh": [6, 4, 1], "largest_force_eV_per_angstrom": 0.069, "relaxation_settled": true, "thickest_mixed_layer_angstrom": 0.0, "contact_atoms": 33, "contact_atoms_over_3.6_angstrom_from_the_semiconductors": 27, "structure_from_the_learned_potential": {"lattice_angstrom": [[0.0, 5.329, 0.0], [-7.692, -2.664, 0.0], [-1.029, 0.677, 40.08]], "species": ["Au", "Au", "Au", "Au", "Au", "Au", "Er", "Er", "Er", "C", "C", "C", "C", "C", "Si", "Si", "Si", "Si", "Si", "C", "C", "C", "C", "C", "Si", "Si", "Si", "Si", "Si", "C", "C", "C", "C", "C", "Si", "Si", "Si", "Si", "Si", "C", "C", "C", "C", "C", "Si", "Si", "Si", "Si", "Si", "C", "C", "C", "C", "C", "Si", "Si", "Si", "Si", "Si", "C", "C", "C", "C", "C", "Si", "Si", "Si", "Si", "Si", "C", "C", "C", "C", "C", "Si", "Si", "Si", "Si", "Si", "C", "C", "C", "C", "C", "Si", "Si", "Si", "Si", "Si", "C", "C", "C", "C", "C", "Si", "Si", "Si", "Si", "Si", "Au", "Au", "Au", "Er", "Er", "Er", "Au", "Au", "Au", "Au", "Au", "Au", "Er", "Er", "Er", "Au", "Au", "Au", "Au", "Au", "Au", "Er", "Er", "Er"], "cartesian_positions_angstrom": [[-3.08, 2.345, -15.468], [-0.519, 5.096, -15.423], [-5.642, -0.232, -15.422], [-5.615, 2.469, -13.918], [-0.545, 2.468, -13.916], [-3.08, -0.42, -13.88], [-3.083, 2.214, -12.366], [-0.401, 5.166, -12.28], [-5.762, -0.162, -12.279], [-6.181, -1.741, -10.45], [-7.666, 0.923, -10.451], [-4.58, 0.885, -10.417], [-1.575, 0.884, -10.417], [-3.078, 3.491, -10.336], [-0.032, 1.815, -9.824], [-6.124, 1.815, -9.824], [-4.584, -0.914, -9.769], [-1.572, 4.414, -9.768], [-3.078, 1.722, -9.671], [-6.151, 1.785, -7.898], [-0.005, 1.785, -7.898], [-4.623, -0.891, -7.867], [-1.533, 4.438, -7.866], [-3.078, 1.762, -7.807], [-7.686, -2.655, -7.262], [-6.161, 0.009, -7.262], [-4.627, 2.663, -7.231], [-1.529, 2.663, -7.231], [-3.078, -0.019, -7.221], [-6.156, 0.003, -5.356], [-3.078, -0.008, -5.333], [-4.62, 2.664, -5.338], [0.0, 0.003, -5.356], [-1.536, 2.664, -5.338], [0.003, 1.776, -4.725], [-4.621, -0.888, -4.721], [-6.158, 1.776, -4.725], [-1.534, 4.44, -4.721], [-3.078, 1.775, -4.722], [0.0, 1.776, -2.831], [-4.615, -0.888, -2.831], [-6.153, 1.776, -2.831], [-1.538, 4.441, -2.831], [-3.077, 1.776, -2.831], [-1.538, 0.888, -2.204], [-6.153, -1.776, -2.204], [0.0, 3.553, -2.204], [-3.077, 3.553, -2.204], [-4.615, 0.888, -2.204], [-1.538, 0.888, -0.317], [-6.153, -1.776, -0.317], [0.0, 3.553, -0.317], [-3.077, 3.553, -0.317], [-4.615, 0.888, -0.317], [-6.153, 0.0, 0.314], [-3.077, 0.0, 0.314], [-4.615, 2.664, 0.314], [0.0, 0.0, 0.314], [-1.538, 2.664, 0.314], [-6.153, 0.0, 2.206], [-3.077, 0.0, 2.206], [-4.615, 2.664, 2.206], [0.0, 0.0, 2.206], [-1.538, 2.664, 2.206], [-1.538, 0.888, 2.831], [-6.153, -1.776, 2.831], [0.0, 3.553, 2.831], [-3.077, 3.553, 2.831], [-4.615, 0.888, 2.831], [-1.538, 0.886, 4.723], [-6.155, -1.774, 4.722], [-0.002, 3.553, 4.722], [-3.074, 3.553, 4.722], [-4.613, 0.89, 4.722], [-0.004, 1.777, 5.347], [-4.613, -0.888, 5.34], [-6.156, 1.777, 5.34], [-1.538, 4.44, 5.353], [-3.072, 1.777, 5.347], [-4.611, -0.892, 7.229], [-6.158, 1.773, 7.229], [-0.007, 1.781, 7.244], [-3.071, 1.78, 7.244], [-1.538, 4.445, 7.256], [-6.15, -0.007, 7.847], [-4.619, 2.657, 7.847], [-3.083, 0.007, 7.868], [-7.685, 2.673, 7.868], [-1.539, 2.671, 7.893], [-6.141, -0.025, 9.729], [-4.63, 2.639, 9.73], [-3.095, 0.017, 9.769], [-7.676, -2.646, 9.769], [-1.54, 2.691, 9.818], [-4.612, -0.928, 10.388], [-6.159, 1.737, 10.391], [-1.539, 4.501, 10.4], [-7.681, -0.862, 10.452], [-3.09, 1.802, 10.452], [-6.689, 0.503, 12.576], [-4.103, 3.177, 12.578], [-1.55, 0.271, 12.623], [-1.551, 3.027, 13.957], [-6.678, -2.232, 13.988], [-4.117, 0.435, 13.989], [-4.112, 3.081, 15.544], [-6.677, 0.417, 15.545], [-1.55, 0.413, 15.547], [-1.548, 3.079, 17.013], [-6.675, -2.251, 17.024], [-4.113, 0.411, 17.026], [-4.111, 3.073, 18.551], [-1.549, 0.412, 18.554], [-6.678, 0.413, 18.551], [-1.546, 3.08, 20.072], [-6.676, -2.248, 20.073], [-4.113, 0.407, 20.076], [-4.11, 3.061, 21.589], [-1.553, 0.42, 21.596], [-6.668, 0.421, 21.596], [-6.682, -2.244, 23.111], [-4.111, 0.39, 23.126], [-1.538, 3.084, 23.111]]}, "structure_relaxed_in_r2scan": {"lattice_angstrom": [[0.0, 5.329, 0.0], [-7.692, -2.664, 0.0], [-1.031, 0.667, 39.853]], "species": ["Au", "Au", "Au", "Au", "Au", "Au", "Er", "Er", "Er", "C", "C", "C", "C", "C", "Si", "Si", "Si", "Si", "Si", "C", "C", "C", "C", "C", "Si", "Si", "Si", "Si", "Si", "C", "C", "C", "C", "C", "Si", "Si", "Si", "Si", "Si", "C", "C", "C", "C", "C", "Si", "Si", "Si", "Si", "Si", "C", "C", "C", "C", "C", "Si", "Si", "Si", "Si", "Si", "C", "C", "C", "C", "C", "Si", "Si", "Si", "Si", "Si", "C", "C", "C", "C", "C", "Si", "Si", "Si", "Si", "Si", "C", "C", "C", "C", "C", "Si", "Si", "Si", "Si", "Si", "C", "C", "C", "C", "C", "Si", "Si", "Si", "Si", "Si", "Au", "Au", "Au", "Er", "Er", "Er", "Au", "Au", "Au", "Au", "Au", "Au", "Er", "Er", "Er", "Au", "Au", "Au", "Au", "Au", "Au", "Er", "Er", "Er"], "cartesian_positions_angstrom": [[-3.081, 2.343, -15.39], [-0.517, 5.118, -15.335], [-5.647, -0.219, -15.334], [-5.609, 2.492, -13.855], [-0.559, 2.488, -13.858], [-3.083, -0.466, -13.797], [-3.084, 2.175, -12.342], [-0.383, 5.168, -12.233], [-5.79, -0.154, -12.224], [-6.185, -1.75, -10.459], [-7.661, 0.915, -10.46], [-4.579, 0.889, -10.432], [-1.575, 0.888, -10.428], [-3.075, 3.492, -10.351], [-0.031, 1.809, -9.816], [-6.123, 1.811, -9.817], [-4.576, -0.915, -9.78], [-1.576, 4.414, -9.777], [-3.076, 1.729, -9.676], [-6.148, 1.785, -7.898], [-0.005, 1.785, -7.897], [-4.621, -0.89, -7.878], [-1.532, 4.439, -7.876], [-3.077, 1.764, -7.819], [-7.687, -2.658, -7.264], [-6.158, 0.007, -7.264], [-4.624, 2.666, -7.238], [-1.53, 2.666, -7.237], [-3.077, -0.015, -7.231], [-6.154, 0.002, -5.357], [-3.077, -0.007, -5.339], [-4.618, 2.665, -5.343], [0.002, 0.002, -5.357], [-1.535, 2.665, -5.343], [0.003, 1.776, -4.725], [-4.619, -0.888, -4.722], [-6.156, 1.776, -4.725], [-1.535, 4.441, -4.722], [-3.077, 1.776, -4.723], [0.0, 1.776, -2.831], [-4.615, -0.888, -2.831], [-6.153, 1.776, -2.831], [-1.538, 4.441, -2.831], [-3.077, 1.776, -2.831], [-1.538, 0.888, -2.204], [-6.153, -1.776, -2.204], [0.0, 3.553, -2.204], [-3.077, 3.553, -2.204], [-4.615, 0.888, -2.204], [-1.538, 0.888, -0.317], [-6.153, -1.776, -0.317], [0.0, 3.553, -0.317], [-3.077, 3.553, -0.317], [-4.615, 0.888, -0.317], [-6.153, 0.0, 0.314], [-3.077, 0.0, 0.314], [-4.615, 2.664, 0.314], [0.0, 0.0, 0.314], [-1.538, 2.664, 0.314], [-6.153, 0.0, 2.206], [-3.077, 0.0, 2.206], [-4.615, 2.664, 2.206], [0.0, 0.0, 2.206], [-1.538, 2.664, 2.206], [-1.538, 0.888, 2.831], [-6.153, -1.776, 2.831], [0.0, 3.553, 2.831], [-3.077, 3.553, 2.831], [-4.615, 0.888, 2.831], [-1.538, 0.885, 4.727], [-6.155, -1.775, 4.724], [-0.003, 3.551, 4.724], [-3.073, 3.551, 4.724], [-4.612, 0.889, 4.724], [-0.004, 1.776, 5.354], [-4.611, -0.89, 5.344], [-6.156, 1.775, 5.344], [-1.538, 4.439, 5.361], [-3.072, 1.776, 5.354], [-4.608, -0.897, 7.231], [-6.159, 1.768, 7.231], [-0.006, 1.777, 7.252], [-3.069, 1.778, 7.251], [-1.538, 4.443, 7.267], [-6.145, -0.014, 7.852], [-4.622, 2.65, 7.853], [-3.084, 0.005, 7.882], [-7.683, 2.669, 7.883], [-1.537, 2.67, 7.907], [-6.132, -0.034, 9.74], [-4.635, 2.629, 9.741], [-3.094, 0.013, 9.789], [-7.674, -2.651, 9.793], [-1.538, 2.689, 9.842], [-4.603, -0.938, 10.407], [-6.164, 1.727, 10.408], [-1.539, 4.497, 10.433], [-7.673, -0.863, 10.465], [-3.092, 1.799, 10.467], [-6.709, 0.527, 12.606], [-4.09, 3.212, 12.607], [-1.553, 0.268, 12.646], [-1.554, 3.039, 13.997], [-6.677, -2.211, 13.99], [-4.121, 0.459, 13.987], [-4.12, 3.094, 15.514], [-6.674, 0.427, 15.513], [-1.554, 0.417, 15.523], [-1.548, 3.078, 17.021], [-6.68, -2.243, 17.019], [-4.113, 0.42, 17.022], [-4.113, 3.082, 18.517], [-1.551, 0.414, 18.529], [-6.676, 0.419, 18.522], [-1.545, 3.078, 19.993], [-6.678, -2.245, 19.993], [-4.116, 0.416, 20.0], [-4.113, 3.061, 21.532], [-1.555, 0.427, 21.543], [-6.668, 0.422, 21.541], [-6.687, -2.242, 22.998], [-4.114, 0.393, 23.016], [-1.536, 3.09, 22.997]]}}, {"contact_face": "(110)", "contact_strains_percent": [3.3, 2.3], "area_angstrom2": 24.6, "formula": "C24Au11Er6Si25", "electron_barrier_eV": 0.89, "hole_barrier_eV": 2.02, "interface_energy_J_per_m2": 2.14, "rough_electron_barrier_at_the_opposite_face_eV": 2.48, "k_mesh": [6, 6, 1], "largest_force_eV_per_angstrom": 0.072, "relaxation_settled": true, "thickest_mixed_layer_angstrom": 0.0, "contact_atoms": 17, "contact_atoms_over_3.6_angstrom_from_the_semiconductors": 11, "structure_from_the_learned_potential": {"lattice_angstrom": [[0.0, 5.329, 0.0], [-4.615, -2.664, 0.0], [2.122, 1.097, 36.142]], "species": ["Au", "Au", "Er", "Er", "Au", "Si", "C", "C", "C", "Si", "Si", "Si", "C", "C", "C", "Si", "Si", "Si", "C", "C", "C", "Si", "Si", "Si", "C", "C", "C", "Si", "Si", "Si", "C", "C", "C", "Si", "Si", "Si", "C", "C", "C", "Si", "Si", "Si", "C", "C", "C", "Si", "Si", "Si", "C", "C", "C", "Si", "Si", "Si", "Au", "Au", "Er", "Au", "Au", "Er", "Er", "Au", "Au", "Er", "Au", "Au"], "cartesian_positions_angstrom": [[-0.049, 1.85, -13.096], [-3.109, 1.823, -12.834], [-1.578, -0.831, -12.646], [-4.621, -0.897, -10.182], [-3.086, 1.778, -10.042], [-1.542, -0.895, -9.755], [-1.54, -0.888, -7.864], [-4.617, -0.89, -7.823], [-3.078, 1.775, -7.835], [-1.528, 2.645, -7.257], [-4.606, -2.647, -7.256], [-3.101, -0.002, -7.257], [-3.071, 0.001, -5.341], [-0.003, -0.007, -5.341], [-1.544, 2.669, -5.341], [-0.001, 1.776, -4.738], [-1.539, 4.441, -4.726], [-3.077, 1.776, -4.728], [0.0, 1.776, -2.831], [-1.538, 4.441, -2.831], [-3.077, 1.776, -2.831], [-1.538, 0.888, -2.204], [-3.077, -1.776, -2.204], [0.0, 3.553, -2.204], [-1.538, 0.888, -0.317], [-3.077, -1.776, -0.317], [0.0, 3.553, -0.317], [-3.077, 0.0, 0.314], [0.0, 0.0, 0.314], [-1.538, 2.664, 0.314], [-3.077, 0.0, 2.206], [0.0, 0.0, 2.206], [-1.538, 2.664, 2.206], [-1.538, 0.888, 2.831], [-3.077, -1.776, 2.831], [0.0, 3.553, 2.831], [-1.541, 0.89, 4.724], [-3.075, -1.775, 4.725], [0.0, 3.55, 4.724], [-0.001, 1.77, 5.347], [-1.533, 4.444, 5.344], [-3.082, 1.779, 5.347], [-1.528, 4.448, 7.242], [-4.617, -0.896, 7.245], [-3.086, 1.782, 7.245], [-3.075, -0.002, 7.844], [-1.541, 2.67, 7.844], [-4.615, 2.666, 7.902], [-3.078, -0.011, 9.72], [-1.55, 2.675, 9.721], [-4.616, 2.666, 9.883], [-3.022, 1.728, 10.408], [-0.017, 1.85, 10.408], [-1.576, 4.423, 10.437], [-2.465, 0.325, 12.754], [-0.922, 2.984, 12.756], [-4.089, 2.944, 12.913], [-3.295, 1.613, 15.458], [-0.231, 1.631, 15.452], [-1.769, 4.282, 15.445], [-4.086, 2.95, 18.058], [-2.539, 0.273, 18.072], [-0.999, 2.936, 18.058], [-1.745, 4.222, 20.641], [-0.213, 1.572, 20.755], [-3.328, 1.64, 20.655]]}, "structure_relaxed_in_r2scan": {"lattice_angstrom": [[0.0, 5.329, 0.0], [-4.615, -2.664, 0.0], [2.131, 1.066, 35.917]], "species": ["Au", "Au", "Er", "Er", "Au", "Si", "C", "C", "C", "Si", "Si", "Si", "C", "C", "C", "Si", "Si", "Si", "C", "C", "C", "Si", "Si", "Si", "C", "C", "C", "Si", "Si", "Si", "C", "C", "C", "Si", "Si", "Si", "C", "C", "C", "Si", "Si", "Si", "C", "C", "C", "Si", "Si", "Si", "C", "C", "C", "Si", "Si", "Si", "Au", "Au", "Er", "Au", "Au", "Er", "Er", "Au", "Au", "Er", "Au", "Au"], "cartesian_positions_angstrom": [[-0.051, 1.848, -13.014], [-3.135, 1.848, -12.798], [-1.594, -0.806, -12.597], [-4.608, -0.889, -10.135], [-3.06, 1.769, -10.028], [-1.551, -0.873, -9.746], [-1.539, -0.891, -7.875], [-4.616, -0.892, -7.839], [-3.076, 1.77, -7.851], [-1.529, 2.641, -7.254], [-4.604, -2.65, -7.256], [-3.1, -0.004, -7.252], [-3.071, -0.002, -5.345], [-0.002, -0.008, -5.347], [-1.542, 2.668, -5.347], [-0.0, 1.774, -4.732], [-1.538, 4.439, -4.724], [-3.076, 1.774, -4.728], [0.0, 1.776, -2.831], [-1.538, 4.441, -2.831], [-3.077, 1.776, -2.831], [-1.538, 0.888, -2.204], [-3.077, -1.776, -2.204], [0.0, 3.553, -2.204], [-1.538, 0.888, -0.317], [-3.077, -1.776, -0.317], [0.0, 3.553, -0.317], [-3.077, 0.0, 0.314], [0.0, 0.0, 0.314], [-1.538, 2.664, 0.314], [-3.077, 0.0, 2.206], [0.0, 0.0, 2.206], [-1.538, 2.664, 2.206], [-1.538, 0.888, 2.831], [-3.077, -1.776, 2.831], [0.0, 3.553, 2.831], [-1.543, 0.89, 4.731], [-3.076, -1.774, 4.732], [-0.002, 3.55, 4.731], [-0.004, 1.771, 5.352], [-1.535, 4.445, 5.352], [-3.085, 1.78, 5.352], [-1.534, 4.447, 7.253], [-4.622, -0.896, 7.256], [-3.089, 1.78, 7.256], [-3.081, -0.004, 7.861], [-1.546, 2.67, 7.864], [-4.619, 2.667, 7.916], [-3.081, -0.011, 9.741], [-1.554, 2.678, 9.746], [-4.62, 2.669, 9.906], [-3.022, 1.727, 10.438], [-0.019, 1.86, 10.445], [-1.578, 4.428, 10.464], [-2.449, 0.325, 12.779], [-0.899, 2.974, 12.789], [-4.093, 2.93, 12.886], [-3.284, 1.622, 15.395], [-0.2, 1.62, 15.395], [-1.752, 4.279, 15.441], [-4.068, 2.947, 17.984], [-2.516, 0.271, 17.986], [-0.996, 2.935, 17.975], [-1.746, 4.234, 20.519], [-0.206, 1.561, 20.643], [-3.34, 1.676, 20.56]]}}], "notes_on_the_results": {"notes": ["the search could add or remove atoms at the chemical potentials given, as if from a reservoir, and the interface energy includes what that gained; had the two crystals been their only source, with pure elements left over, the same cells would give 2.27 J/m², or less if those elements reacted in turn"]}, "run_times": ["structure search with the learned potential PET-MAD, 2 runs (66 to 123 atoms): 233 to 371 s each on 16 vCPUs (Intel Xeon).", "r²SCAN relaxation in our DFT code, 2 runs (66 to 123 atoms): 77 to 270 s each on 16 vCPUs (Intel Xeon).", "r²SCAN single point in our DFT code (123 atoms): 625 s on 16 vCPUs (Intel Xeon).", "r²SCAN single point in our DFT code (66 atoms): 56 s on 16 vCPUs (Intel Xeon)."]}